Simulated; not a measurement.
{"formula": "LiP5", "space_group": "Pna2_1", "property": "infrared spectrum", "method": {"name": "r²SCAN, from the harmonic vibrations at Γ and the Born charges", "program": "dft", "known_error": "In our tests of r²SCAN on 200 measured infrared and Raman lines of 41 crystals, half of the frequencies were within 1.6% and nine in ten within 7%, soft ones worst, but no intensity was compared with a measurement."}, "notes": ["By symmetry, the optical modes are 18A2, seen in Raman spectra alone; and 17A1 + 17B1 + 17B2, seen in both Raman and infrared spectra.", "Only a few kinds of bond are examined in naming a mode's motion, so it may also stretch others.", "The lines are at their harmonic, transverse frequencies. Stability away from Γ wasn't calculated. Intensities are areas, averaged over directions and for a mole of the formula as it's written. A relative one has the largest as 100, and is null where symmetry forbids the line. Brackets give the direction of the field that is absorbed. Only the main shares of the kinetic energy are given.", "The remaining notes are on the crystal's structure and ground state.", "The gap in r²SCAN is typically 20 to 30% too narrow, by our tests."], "structure": {"cell": {"a": 10.52, "b": 6.689, "c": 6.588}, "sites": [["Li", "4a", 0.0781, 0.0373, 0], ["P", "4a", 0.0854, 0.5836, 0.3738], ["P", "4a", 0.0927, 0.5953, 0.858], ["P", "4a", 0.1304, 0.1105, 0.6306], ["P", "4a", 0.1915, 0.4459, 0.1154], ["P", "4a", 0.1919, 0.4214, 0.6154]], "relaxed_in": "r²SCAN", "starting_structure": "a measured one from the Crystallography Open Database"}, "values": {"infrared_active_lines": 51, "strongest_line_cm-1": 361, "its_intensity_km_per_mol": 164, "total_intensity_km_per_mol": 966, "highest_polar_longitudinal_frequency_cm-1": 495, "lines": [{"frequency_cm-1": 54, "symmetry": "A2", "relative_intensity": null, "raman_active": true, "kinetic_energy": "P 60%, Li 40%"}, {"frequency_cm-1": 71, "symmetry": "A1 (∥ c)", "relative_intensity": 4, "raman_active": true, "kinetic_energy": "P 86%"}, {"frequency_cm-1": 75, "symmetry": "B1 (∥ a)", "relative_intensity": 3, "raman_active": true, "kinetic_energy": "P 63%, Li 37%"}, {"frequency_cm-1": 85, "symmetry": "A1 (∥ c)", "relative_intensity": 6, "raman_active": true, "kinetic_energy": "Li 70%, P 30%"}, {"frequency_cm-1": 93, "symmetry": "B2 (∥ b)", "relative_intensity": 9, "raman_active": true, "kinetic_energy": "P 87%"}, {"frequency_cm-1": 96, "symmetry": "A2", "relative_intensity": null, "raman_active": true, "kinetic_energy": "P 67%, Li 33%"}, {"frequency_cm-1": 96, "symmetry": "B2 (∥ b)", "relative_intensity": 74, "raman_active": true, "kinetic_energy": "Li 56%, P 44%"}, {"frequency_cm-1": 110, "symmetry": "B2 (∥ b)", "relative_intensity": 25, "raman_active": true, "kinetic_energy": "P 85%, Li 15%"}, {"frequency_cm-1": 115, "symmetry": "A2", "relative_intensity": null, "raman_active": true, "kinetic_energy": "P 87%"}, {"frequency_cm-1": 119, "symmetry": "B1 (∥ a)", "relative_intensity": 0, "raman_active": true, "kinetic_energy": "P 67%, Li 33%"}, {"frequency_cm-1": 127, "symmetry": "B1 (∥ a)", "relative_intensity": 0, "raman_active": true, "kinetic_energy": "P 96%"}, {"frequency_cm-1": 127, "symmetry": "A1 (∥ c)", "relative_intensity": 4, "raman_active": true, "kinetic_energy": "P 82%, Li 18%"}, {"frequency_cm-1": 137, "symmetry": "B2 (∥ b)", "relative_intensity": 0, "raman_active": true, "kinetic_energy": "P 94%"}, {"frequency_cm-1": 140, "symmetry": "A2", "relative_intensity": null, "raman_active": true, "kinetic_energy": "P 94%"}, {"frequency_cm-1": 150, "symmetry": "B1 (∥ a)", "relative_intensity": 4, "raman_active": true, "kinetic_energy": "P 78%, Li 22%"}, {"frequency_cm-1": 164, "symmetry": "B1 (∥ a)", "relative_intensity": 1, "raman_active": true, "kinetic_energy": "P 80%, Li 20%"}, {"frequency_cm-1": 166, "symmetry": "A2", "relative_intensity": null, "raman_active": true, "kinetic_energy": "P 98%"}, {"frequency_cm-1": 172, "symmetry": "A1 (∥ c)", "relative_intensity": 2, "raman_active": true, "kinetic_energy": "P 81%, Li 19%"}, {"frequency_cm-1": 177, "symmetry": "B2 (∥ b)", "relative_intensity": 50, "raman_active": true, "kinetic_energy": "P 82%, Li 18%"}, {"frequency_cm-1": 187, "symmetry": "A1 (∥ c)", "relative_intensity": 3, "raman_active": true, "kinetic_energy": "P 80%, Li 20%"}, {"frequency_cm-1": 191, "symmetry": "B2 (∥ b)", "relative_intensity": 17, "raman_active": true, "kinetic_energy": "P 88%"}, {"frequency_cm-1": 192, "symmetry": "A2", "relative_intensity": null, "raman_active": true, "kinetic_energy": "P 82%, Li 18%"}, {"frequency_cm-1": 196, "symmetry": "A1 (∥ c)", "relative_intensity": 0, "raman_active": true, "kinetic_energy": "P 98%"}, {"frequency_cm-1": 199, "symmetry": "A2", "relative_intensity": null, "raman_active": true, "kinetic_energy": "P 84%, Li 16%"}, {"frequency_cm-1": 199, "symmetry": "A1 (∥ c)", "relative_intensity": 0, "raman_active": true, "kinetic_energy": "P 96%"}, {"frequency_cm-1": 204, "symmetry": "B1 (∥ a)", "relative_intensity": 2, "raman_active": true, "kinetic_energy": "P 88%"}, {"frequency_cm-1": 207, "symmetry": "A2", "relative_intensity": null, "raman_active": true, "kinetic_energy": "P 81%, Li 19%"}, {"frequency_cm-1": 223, "symmetry": "A2", "relative_intensity": null, "raman_active": true, "kinetic_energy": "P 67%, Li 33%"}, {"frequency_cm-1": 227, "symmetry": "B1 (∥ a)", "relative_intensity": 2, "raman_active": true, "kinetic_energy": "P 91%"}, {"frequency_cm-1": 233, "symmetry": "B1 (∥ a)", "relative_intensity": 2, "raman_active": true, "kinetic_energy": "P 96%"}, {"frequency_cm-1": 237, "symmetry": "B2 (∥ b)", "relative_intensity": 0, "raman_active": true, "kinetic_energy": "P 99%"}, {"frequency_cm-1": 252, "symmetry": "A1 (∥ c)", "relative_intensity": 19, "raman_active": true, "kinetic_energy": "P 75%, Li 25%"}, {"frequency_cm-1": 259, "symmetry": "B2 (∥ b)", "relative_intensity": 0, "raman_active": true, "kinetic_energy": "P 94%"}, {"frequency_cm-1": 281, "symmetry": "B2 (∥ b)", "relative_intensity": 4, "raman_active": true, "kinetic_energy": "Li 76%, P 24%"}, {"frequency_cm-1": 282, "symmetry": "B1 (∥ a)", "relative_intensity": 62, "raman_active": true, "kinetic_energy": "Li 65%, P 35%"}, {"frequency_cm-1": 292, "symmetry": "A1 (∥ c)", "relative_intensity": 22, "raman_active": true, "kinetic_energy": "P 65%, Li 35%"}, {"frequency_cm-1": 297, "symmetry": "A2", "relative_intensity": null, "raman_active": true, "kinetic_energy": "P 71%, Li 29%"}, {"frequency_cm-1": 353, "symmetry": "A2", "relative_intensity": null, "raman_active": true, "kinetic_energy": "Li 76%, P 24%"}, {"frequency_cm-1": 353, "symmetry": "B2 (∥ b)", "relative_intensity": 16, "raman_active": true, "kinetic_energy": "Li 76%, P 24%"}, {"frequency_cm-1": 357, "symmetry": "A1 (∥ c)", "relative_intensity": 35, "raman_active": true, "kinetic_energy": "Li 79%, P 21%"}, {"frequency_cm-1": 361, "symmetry": "B1 (∥ a)", "relative_intensity": 100, "raman_active": true, "kinetic_energy": "Li 73%, P 27%"}, {"frequency_cm-1": 395, "symmetry": "A2", "relative_intensity": null, "raman_active": true, "kinetic_energy": "P 91%", "motion": "stretches P–P"}, {"frequency_cm-1": 396, "symmetry": "A1 (∥ c)", "relative_intensity": 3, "raman_active": true, "kinetic_energy": "P 94%", "motion": "stretches P–P"}, {"frequency_cm-1": 396, "symmetry": "B2 (∥ b)", "relative_intensity": 0, "raman_active": true, "kinetic_energy": "P 100%", "motion": "stretches P–P"}, {"frequency_cm-1": 397, "symmetry": "B1 (∥ a)", "relative_intensity": 1, "raman_active": true, "kinetic_energy": "P 100%", "motion": "stretches P–P"}, {"frequency_cm-1": 401, "symmetry": "B1 (∥ a)", "relative_intensity": 8, "raman_active": true, "kinetic_energy": "P 90%", "motion": "stretches P–P"}, {"frequency_cm-1": 411, "symmetry": "A2", "relative_intensity": null, "raman_active": true, "kinetic_energy": "P 100%", "motion": "stretches P–P"}, {"frequency_cm-1": 411, "symmetry": "A1 (∥ c)", "relative_intensity": 5, "raman_active": true, "kinetic_energy": "P 99%", "motion": "stretches P–P"}, {"frequency_cm-1": 414, "symmetry": "B2 (∥ b)", "relative_intensity": 0, "raman_active": true, "kinetic_energy": "P 100%", "motion": "stretches P–P"}, {"frequency_cm-1": 424, "symmetry": "A2", "relative_intensity": null, "raman_active": true, "kinetic_energy": "P 100%", "motion": "stretches P–P"}, {"frequency_cm-1": 425, "symmetry": "B1 (∥ a)", "relative_intensity": 11, "raman_active": true, "kinetic_energy": "P 100%", "motion": "stretches P–P"}, {"frequency_cm-1": 428, "symmetry": "A1 (∥ c)", "relative_intensity": 6, "raman_active": true, "kinetic_energy": "P 100%", "motion": "stretches P–P"}, {"frequency_cm-1": 429, "symmetry": "B1 (∥ a)", "relative_intensity": 0, "raman_active": true, "kinetic_energy": "P 100%", "motion": "stretches P–P"}, {"frequency_cm-1": 432, "symmetry": "B2 (∥ b)", "relative_intensity": 9, "raman_active": true, "kinetic_energy": "P 94%", "motion": "stretches P–P"}, {"frequency_cm-1": 434, "symmetry": "B2 (∥ b)", "relative_intensity": 0, "raman_active": true, "kinetic_energy": "P 97%", "motion": "stretches P–P"}, {"frequency_cm-1": 435, "symmetry": "A1 (∥ c)", "relative_intensity": 0, "raman_active": true, "kinetic_energy": "P 99%", "motion": "stretches P–P"}, {"frequency_cm-1": 436, "symmetry": "A2", "relative_intensity": null, "raman_active": true, "kinetic_energy": "P 99%", "motion": "stretches P–P"}, {"frequency_cm-1": 440, "symmetry": "B2 (∥ b)", "relative_intensity": 39, "raman_active": true, "kinetic_energy": "P 93%", "motion": "stretches P–P"}, {"frequency_cm-1": 446, "symmetry": "A1 (∥ c)", "relative_intensity": 0, "raman_active": true, "kinetic_energy": "P 100%", "motion": "stretches P–P"}, {"frequency_cm-1": 453, "symmetry": "A1 (∥ c)", "relative_intensity": 0, "raman_active": true, "kinetic_energy": "P 100%", "motion": "stretches P–P"}, {"frequency_cm-1": 455, "symmetry": "A2", "relative_intensity": null, "raman_active": true, "kinetic_energy": "P 100%", "motion": "stretches P–P"}, {"frequency_cm-1": 459, "symmetry": "B1 (∥ a)", "relative_intensity": 9, "raman_active": true, "kinetic_energy": "P 96%", "motion": "stretches P–P"}, {"frequency_cm-1": 463, "symmetry": "B2 (∥ b)", "relative_intensity": 0, "raman_active": true, "kinetic_energy": "P 100%", "motion": "stretches P–P"}, {"frequency_cm-1": 464, "symmetry": "B1 (∥ a)", "relative_intensity": 1, "raman_active": true, "kinetic_energy": "P 100%", "motion": "stretches P–P"}, {"frequency_cm-1": 472, "symmetry": "A2", "relative_intensity": null, "raman_active": true, "kinetic_energy": "P 96%", "motion": "stretches P–P"}, {"frequency_cm-1": 483, "symmetry": "B1 (∥ a)", "relative_intensity": 16, "raman_active": true, "kinetic_energy": "P 100%", "motion": "stretches P–P"}, {"frequency_cm-1": 486, "symmetry": "B2 (∥ b)", "relative_intensity": 9, "raman_active": true, "kinetic_energy": "P 99%", "motion": "stretches P–P"}, {"frequency_cm-1": 490, "symmetry": "A2", "relative_intensity": null, "raman_active": true, "kinetic_energy": "P 100%", "motion": "stretches P–P"}, {"frequency_cm-1": 495, "symmetry": "A1 (∥ c)", "relative_intensity": 0, "raman_active": true, "kinetic_energy": "P 99%", "motion": "stretches P–P"}]}, "ground_state": {"method": "r²SCAN", "program": "dft", "energy_above_hull_meV_per_atom": 13, "magnetic_order": "none"}, "notes_on_the_results": {"notes": ["The Born charges, as means over directions and each element's atoms, are 1.29 for Li and −0.26 for P. A line's dipole needn't follow from the mean Born charges, since their principal values run from 0.97 to 1.57 for Li and from −1.47 to 0.94 for P."]}, "run_times": {"this_property": ["r²SCAN DFPT Γ-point phonons, permittivity and Born charges with their ground state (24 atoms, 36 k-points, further k-points of its own for the field's response): 2.0 min on 16 vCPUs (AMD EPYC)."]}}